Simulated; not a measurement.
{"formula": "LaRhSi", "space_group": "P2_1/c", "property": "plasma frequency and Fermi velocity", "method": {"name": "r²SCAN", "program": "The DFT code and BoltzTraP2 26.3.1", "known_error": "In our tests on 28 metals, its plasma frequencies missed the measured ones by 13% in the median and were mostly too high, most of all in the magnets Fe and FeSn, at 1.7 and 2.6 times the measured."}, "notes": ["BoltzTraP2 interpolated the bands from 1680 irreducible k-points. The sums over the Fermi surface are at 300 K, without spin–orbit coupling. The plasma frequency is Drude's, unscreened. All electrons are taken to have one mean free path λ, which isn't calculated. Correlations that make electrons heavier are left out."], "values": {"plasma_frequency_eV": 1.96, "rms_fermi_velocity_1e5_m_per_s": 3.25, "resistivity_times_mean_free_path_1e-16_ohm_m2": 44.4, "lowest_plasma_frequency_eV": 1.81, "highest_plasma_frequency_eV": 2.19, "resistivity_times_mean_free_path_along_best_axis_1e-16_ohm_m2": 35.9, "resistivity_times_mean_free_path_along_worst_axis_1e-16_ohm_m2": 50.6}, "structure": {"cell": {"a": 6.074, "b": 6.392, "c": 7.754, "beta": 121.75}, "sites": [["La", "4e", 0.2084, 0.1353, 0.4044], ["Rh", "4e", 0.3652, 0.6069, 0.3134], ["Si", "4e", 0.272, 0.6292, 0.5754]], "relaxed_in": "r²SCAN", "starting_structure": "a calculated one from the Alexandria database"}, "ground_state": {"method": "r²SCAN", "program": "dft", "energy_above_hull_meV_per_atom": 22, "magnetic_order": "none"}, "notes_on_the_results": {"notes": ["The plasma frequency is 2.19 eV at 8° from a, 1.86 at 8° from the normal to the ab plane and 1.81 along b, with a root mean square of 1.96. On their own k-mesh, these sums have 0.30 states per eV and atom at the Fermi level.", "The resistivity times λ is 35.9 × 10⁻¹⁶ Ω m² at 8° from [10−1], 50.2 along b and 50.6 at 8° from [101], with a harmonic mean of 44.4.", "The remaining notes are on the crystal's structure and ground state.", "The crystal lies 22 meV per atom above another structure of this formula, one from the Materials Project in space group P2_13."]}, "run_times": {"this_property": ["r²SCAN single point with band energies, 8 runs (12 atoms, 180 k-points): from 16 s (bands at 92 k-points) to 35 s (bands at 840 k-points) on 16 vCPUs (AMD EPYC), summing to 3.3 min.", "BoltzTraP2, band interpolation and Boltzmann transport, 4 runs (12 atoms): from 2 s (4 bands, 92 irreducible k-points) to 14 s (5 bands, 1,680 irreducible k-points) on 4 vCPUs (AMD EPYC), summing to 23 s.", "Together these used 55 vCPU-minutes."]}}